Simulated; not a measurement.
{"formula": "Y2CuGa12", "space_group": "P4/nbm", "property": "Bader charges", "method": {"name": "r²SCAN, with Bader's analysis of the density", "program": "our DFT code", "known_error": "In our tests on over 100 crystals, our DFT code's and VASP's mean charges of an element differed by 0.01 e in the median, and by about 0.3 e at most, in perchlorates, where our DFT code's match a calculation with all the electrons."}, "notes": ["Sites are numbered by element in the order of the structure's list, and are given only where an element's atoms differ by 0.05 e or more.", "A Bader charge is not an oxidation state: in a salt it's usually smaller, and in an alloy it also counts how the atoms share the space.", "Our own script averages the atoms' charges, and gives any maximum of the density on a bond between two like atoms of a non-metal or metalloid to those atoms.", "Electrons between the atoms, as in an electride, count as an atom's unless the density has a maximum there."], "values": {"mean_charges_e": {"Y": 1.63, "Cu": -0.4, "Ga": -0.24}, "charges_of_unlike_sites_e": {"Ga1": -0.63, "Ga2": -0.45, "Ga3": -0.07, "Ga4": -0.1}, "mean_basin_volumes_Å3": {"Y": 17.0, "Cu": 14.2, "Ga": 18.9}}, "structure": {"origin_choice": 2, "cell": {"a": 6.055, "c": 14.968}, "sites": [["Y", "4h", 0.75, 0.25, 0.2447], ["Cu", "2c", 0.75, 0.25, 0], ["Ga", "4g", 0.25, 0.25, 0.182], ["Ga", "4g", 0.25, 0.25, 0.343], ["Ga", "8m", 0.0004, 0.9996, 0.0865], ["Ga", "8m", 0.082, 0.918, 0.571]], "relaxed_in": "r²SCAN", "starting_structure": "a calculated one from the Alexandria database"}, "ground_state": {"method": "r²SCAN", "program": "our DFT code", "energy_above_hull_meV_per_atom": 2, "magnetic_order": "none"}, "run_times": {"this_property": ["Our DFT code, r²SCAN single point with Bader charges (30 atoms, 192 k-points): 69 s on 16 vCPUs (Intel Xeon)."]}}